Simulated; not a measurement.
{"formula": "Sc4NTe3", "space_group": "Cmmm", "property": "electric field gradients and quadrupole couplings", "method": {"name": "r²SCAN", "program": "dft", "known_error": "In our tests on 74 crystals, none a known magnet or with a U, 83 quadrupole couplings lay typically 10% from the measured ones, but small ones can be far off, and in four salts with nearly degenerate d orbitals Fe's Mössbauer splittings were mostly 1.6 to 3 times too large."}, "notes": ["The gradients are for atoms at rest. Vzz is the tensor's principal value of largest size. A coupling is the size of eQVzz/h, for the isotope's tabulated quadrupole moment Q (Stone, IAEA, INDC(NDS)-0833, 2021). A site's number counts its element's sites in the structure's order.", "Spin–orbit coupling is left out, which can move the gradients at and beside Te. In our tests it moved some heavy elements' by next to nothing, and Bi's in Bi₂Se₃ by over half.", "The gradients are those of the magnetic state, whose order, uneven filling of the orbitals or slight distortion can give a site a gradient or an asymmetry that the structure's symmetry forbids. Where it makes a site's atoms differ, the largest is given. An NQR line leaves out the hyperfine field of that order, which would split it."], "caution": "Some of these results are doubtful; see the notes after them.", "structure": {"cell": {"a": 8.004, "b": 11.417, "c": 3.82}, "sites": [["Sc", "4g", 0.3068, 0, 0], ["Sc", "4j", 0, 0.3085, 0.5], ["N", "2c", 0.5, 0, 0.5], ["Te", "2d", 0, 0, 0.5], ["Te", "4e", 0.25, 0.25, 0]], "relaxed_in": "r²SCAN", "starting_structure": "a guess, made by putting other elements into a known structure and scaling its cell"}, "values": {"sites": {"Sc1": {"Vzz_1e21_V_per_m2": 0.32, "asymmetry": 0.43, "Vzz_axis": "along c", "isotope": "45Sc", "quadrupole_coupling_size_MHz": 1.72, "highest_NQR_line_MHz": 0.361}, "Sc2": {"Vzz_1e21_V_per_m2": 1.85, "asymmetry": 0.67, "Vzz_axis": "along a", "isotope": "45Sc", "quadrupole_coupling_size_MHz": 9.86, "highest_NQR_line_MHz": 2.01}, "N": {"Vzz_1e21_V_per_m2": -2.8, "asymmetry": 0.38, "isotope": "14N", "quadrupole_coupling_size_MHz": 1.39, "highest_NQR_line_MHz": 1.17}, "Te1": {"Vzz_1e21_V_per_m2": 9.91, "asymmetry": 0.43}, "Te2": {"Vzz_1e21_V_per_m2": 12.0, "asymmetry": 0.69}}}, "ground_state": {"method": "r²SCAN", "program": "dft", "energy_above_hull_meV_per_atom": 236, "magnetic_order": "ferromagnetic", "kind_of_order_is_decided_in_this_method": false}, "notes_on_the_results": {"notes": ["At N, Te1 and Te2, a coarser mesh of k-points may change the gradient by up to a quarter, or by 0.04 × 10²¹ V/m² where it is small.", "The remaining notes are on the crystal's structure and ground state.", "The crystal's relaxation moved far from the starting structure.", "The magnetic order is undecided, since the lowest states are too close to rank with confidence. DFT often gives a metal weak moments that the real one lacks, so this one's may not be real."]}, "run_times": {"this_property": ["r²SCAN single point with electric field gradients, 2 runs (8 atoms, spin-polarised): 43 s (1,056 k-points) and 78 s (2,200 k-points) on 16 vCPUs (AMD EPYC)."]}}